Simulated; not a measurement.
{"formula": "Hf2Pt9In", "space_group": "P4/mmm", "property": "core-level shift in X-ray photoemission", "of": {"line": "In 3d", "reference": "indium, in space group 139"}, "method": {"name": "r²SCAN without spin–orbit coupling, with a core electron lifted to the Fermi level on one atom in a supercell of 48 atoms, and the valence electrons relaxed (ΔSCF). Our own script subtracts the reference crystal's result", "program": "VASP 6.6.1", "known_error": "In our tests on 43 lines of metals it missed the measured shifts by 0.3 eV on average, and Pd's and Pt's in intermetallics were about 0.6 too high."}, "notes": ["A positive shift is a higher binding energy than the reference's. The initial-state part is from the level's depth in the ground state, and the screening part is positive where the hole is screened less well than in the reference. Satellites, vibrations and surfaces are left out.", "The level's depth is from the crystal's own cell, and the screening part from two runs of the supercell with the same settings, with the hole and without. There the hole's atom is a species of its own, and the others may have softer PAW files.", "The reference was calculated at its measured structure."], "structure": {"cell": {"a": 4.009, "c": 12.026}, "sites": [["Hf", "2g", 0, 0, 0.3317], ["Pt", "1c", 0.5, 0.5, 0], ["Pt", "2e", 0, 0.5, 0.5], ["Pt", "2h", 0.5, 0.5, 0.3349], ["Pt", "4i", 0, 0.5, 0.1712], ["In", "1a", 0, 0, 0]], "relaxed_in": "r²SCAN", "starting_structure": "a calculated one from the Alexandria database"}, "values": {"binding_energy_from_the_fermi_level_eV": 443.91, "binding_energy_shift_eV": 0.01, "initial_state_part_eV": -0.33, "screening_part_eV": 0.34, "counted_from": "the Fermi level", "reference_counted_from": "the Fermi level"}, "ground_state": {"method": "r²SCAN", "program": "our DFT code", "energy_above_hull_meV_per_atom": 0, "magnetic_order": "none"}, "run_times": {"this_property": ["VASP, r²SCAN ground state with its core levels, 2 runs: 42 s (1 atom, 20×20×20 k-mesh) and 5.5 min (12 atoms, 432 k-points) on 16 vCPUs.", "VASP, r²SCAN ΔSCF core-level binding energy from a ground state and a core-hole run, 2 runs: 4.8 min (27 atoms, 75 k-points) and 11 min (48 atoms, 36 k-points) on 16 vCPUs (AMD EPYC).", "Together these used 5.8 vCPU-hours.", "Its runs, timed or not, include those on its reference."]}}